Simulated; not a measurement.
{"formula": "CoPt2Al4", "space_group": "R-3m", "property": "plasma frequency and Fermi velocity", "method": {"name": "r²SCAN", "program": "The DFT code and BoltzTraP2 26.3.1", "known_error": "In our tests on 28 metals, its plasma frequencies missed the measured ones by 13% in the median and were mostly too high, most of all in the magnets Fe and FeSn, at 1.7 and 2.6 times the measured."}, "notes": ["BoltzTraP2 interpolated the bands from 2130 irreducible k-points. The sums over the Fermi surface are at 300 K, without spin–orbit coupling, averaged over magnetic domains. The plasma frequency is Drude's, unscreened. All electrons are taken to have one mean free path λ, which isn't calculated. Correlations that make electrons heavier are left out.", "These are the figures of the magnetic order that is given, and can change much with that order.", "The remaining notes are on the crystal's structure and ground state.", "r²SCAN puts the magnetic metals Cr, Fe and Co too low in energy beside many of their compounds, so one that has been made can seem unstable, most of all where that element is among its competing phases.", "A non-collinear magnetic order, of which none was calculated, may be lower."], "caution": "The crystal's structure or ground state is in some doubt; see the notes after the results.", "values": {"plasma_frequency_eV": 4.02, "rms_fermi_velocity_1e5_m_per_s": 7.14, "resistivity_times_mean_free_path_1e-16_ohm_m2": 23.8, "lowest_plasma_frequency_eV": 3.18, "highest_plasma_frequency_eV": 4.39, "resistivity_times_mean_free_path_along_best_axis_1e-16_ohm_m2": 19.4, "resistivity_times_mean_free_path_along_worst_axis_1e-16_ohm_m2": 43.2}, "structure": {"cell": {"a": 4.179, "c": 20.332}, "sites": [["Co", "3a", 0, 0, 0], ["Pt", "6c", 0, 0, 0.2519], ["Al", "6c", 0, 0, 0.1273], ["Al", "6c", 0, 0, 0.3778]], "relaxed_in": "r²SCAN", "starting_structure": "a calculated one from the Alexandria database"}, "ground_state": {"method": "r²SCAN", "program": "dft", "energy_above_hull_meV_per_atom": 1, "magnetic_order": "antiferromagnetic"}, "notes_on_the_results": {"notes": ["The plasma frequency is 4.39 eV in the ab plane and 3.18 along c, with a root mean square of 4.02. On their own k-mesh, these sums have 0.18 states per eV and atom at the Fermi level.", "The resistivity times λ is 19.4 × 10⁻¹⁶ Ω m² in the ab plane and 43.2 along c, with a harmonic mean of 23.8.", "The remaining notes are on the crystal's structure and ground state.", "Only some starts reach its moments, and DFT often gives such a metal moments that the real one lacks, so this one's may not be real."]}, "run_times": {"this_property": ["r²SCAN single point with band energies, 11 runs (14 atoms, 432 k-points, spin-polarised): from 35 s to 66 s (both of those: bands at 320 k-points) on 16 vCPUs, summing to 8.4 min.", "BoltzTraP2, band interpolation and Boltzmann transport, 4 runs (14 atoms): from 11 s (12 bands, 121 irreducible k-points) to 27 s (14 bands, 2,130 irreducible k-points) on 4 vCPUs (Intel Xeon), summing to 64 s.", "Together these used 2.3 vCPU-hours."]}}